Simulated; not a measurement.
{"subject": "Segregation of H to the coherent interface of Cu(111) with two sheets of h-BN", "series": ["Guests at the coherent interface of Cu(111) with two sheets of h-BN, in which the guest changes", "H at the interfaces of Cu (fcc), in which the other material or the faces that meet changes"], "method": "Plane-wave PAW r²SCAN+rVV10, at a cutoff of 510 eV, with no spin–orbit coupling, zero-point energy or entropy. The periodic cell has 132 sites and one guest for every 0.66 nm² of the interface, 8.7 Å from its images. Its size is fixed, and its second interface, whose atoms are held, is 15.4 Å away across the Cu. The learned potential PET-MAD proposed forms at the interface from 37 starts. r²SCAN+rVV10 relaxed 6 of those forms, mostly the likeliest to be lowest. The perfect crystal, in a cell of 108 sites, was searched likewise. The starts had the guest both on sites and in holes, and an atom that it replaces goes to the perfect crystal. A guest beside a vacancy wasn't tried, and a large one may lie lower there. Nor was it tried on the sites of the BN or inside that, where it may lie lower. Relaxations ran to 0.015 eV/Å, looser than the program's default, on 6 k-points with a Gaussian smearing of 0.25 eV. Each energy is a single point on 37 k-points, at a smearing of 0.15 eV, with a search for lower electronic states, extrapolated to no smearing. In those the program solves a few k-points and interpolates to the rest, which isn't its default, and the search's trials take a coarser mesh. The other cells' meshes are about as dense. The other methods are such single points on r²SCAN+rVV10's lowest structures, scaled to their own volume of Cu: rev-vdW-DF2 (480 eV, lengths × 1.0138) and RPBE+D4 (480 eV, lengths × 0.998). Neighbours are an element's atoms up to 1.25 times as far as its nearest. A segregation energy is a form's energy less that of the guest's lowest form in the perfect crystal, so a negative one means that the interface binds it. Whether the guest would dissolve or precipitate isn't tested.", "known_errors": "In our tests on 6 cases at interfaces, twice the area moved the lowest segregation energy by 0.04 eV on average (8% of the mean size, and at most 0.11 eV), and the change in the work of separation by 0.07 eV on average (8% of the mean size, and at most 0.18 eV). Harder searches on other potentials found a form over 0.05 eV lower, in the bulk or at the interface, in none of 20 random cases, and on the faces in 4 of 20. None of those tests had a compound wire or SiO2. ", "lab_check": "Too few measurements could be compared to pass or fail our segregation energies at interfaces. Against the only one, a loosely measured enthalpy at Al's interface with Al₂O₃, r²SCAN bound the guest too weakly, by 57% of the measured size.", "clean_interface": {"method": "r²SCAN+rVV10", "surface_cells_of_wire_and_partner": [1, 1], "angle_between_their_shortest_lattice_vectors_deg": 0.0, "wire_strain_percent": 0, "partner_principal_strains_percent": [0.7, 0.7], "wire_thickness_A": 15.4, "partner_thickness_A": 6.4, "wire_atoms_in_a_full_layer": 12, "wire_atoms_added_at_the_interface": 0, "wires_outer_layers": [{"atoms": 12, "spacing_from_the_partners_first_layer_A": 3.12}], "pairs_across_the_interface": {"Cu-B": {"shortest_A": 3.44}, "Cu-N": {"shortest_A": 3.13}}, "work_of_separation_J_m2": 0.53, "work_of_parting_one_layer_within_the_wire_J_m2": 3.28, "found_by": "learned potentials' searches over translations and the number of the wire's atoms, with the lowest forms relaxed in r²SCAN+rVV10. The orientation and termination were chosen, and the interface was kept sharp."}, "in_the_perfect_crystal": [{"form": "interstitial", "r²SCAN+rVV10": {"nearest_site_of_the_clean_cell_A": 1.78, "guest_to_neighbours_A": {"Cu": [1.82, 1.82, 1.82, 1.82, 1.82, 1.82]}, "guest_Voronoi_volume_A3": 6.0, "largest_move_of_the_host_A": 0.04, "guest_Bader_charge_e": -0.27, "guest_Hirshfeld_moment_muB": 0.0}, "rev-vdW-DF2": {"guest_Hirshfeld_moment_muB": 0.0}, "RPBE+D4": {"guest_Hirshfeld_moment_muB": 0.0}}, {"form": "interstitial", "r²SCAN+rVV10": {"nearest_site_of_the_clean_cell_A": 1.54, "guest_to_neighbours_A": {"Cu": [1.63, 1.63, 1.63, 1.63]}, "guest_Voronoi_volume_A3": 6.9, "largest_move_of_the_host_A": 0.09, "guest_Bader_charge_e": -0.3, "guest_Hirshfeld_moment_muB": 0.0, "above_the_lowest_eV": 0.23}}], "at_the_interface": [{"form": "interstitial, 0.7 Å from the plane", "such_places_per_nm2": 18.22, "r²SCAN+rVV10": {"nearest_site_of_the_clean_cell_A": 1.67, "guest_to_neighbours_A": {"Cu": [1.69, 1.69, 1.69]}, "guest_Voronoi_volume_A3": 9.6, "largest_move_of_the_host_A": 0.08, "guest_Bader_charge_e": -0.31, "guest_Hirshfeld_moment_muB": 0.0, "segregation_energy_eV": -0.63}, "rev-vdW-DF2": {"guest_Hirshfeld_moment_muB": 0.0}, "RPBE+D4": {"guest_Hirshfeld_moment_muB": 0.0}}, {"form": "interstitial, 0.7 Å from the plane", "such_places_per_nm2": 18.22, "r²SCAN+rVV10": {"nearest_site_of_the_clean_cell_A": 1.69, "guest_to_neighbours_A": {"Cu": [1.7, 1.7, 1.7]}, "guest_Voronoi_volume_A3": 10.0, "largest_move_of_the_host_A": 0.1, "guest_Bader_charge_e": -0.31, "guest_Hirshfeld_moment_muB": 0.0, "segregation_energy_eV": -0.61}}, {"form": "interstitial, 2.3 Å from the plane", "such_places_per_nm2": 18.22, "r²SCAN+rVV10": {"nearest_site_of_the_clean_cell_A": 1.63, "guest_to_neighbours_A": {"Cu": [1.73, 1.73, 1.73, 1.93, 1.93, 1.94]}, "guest_Voronoi_volume_A3": 6.1, "largest_move_of_the_host_A": 0.09, "guest_Bader_charge_e": -0.27, "guest_Hirshfeld_moment_muB": 0.0, "segregation_energy_eV": 0.03}}, {"form": "interstitial, 4.6 Å from the plane", "such_places_per_nm2": 18.22, "r²SCAN+rVV10": {"nearest_site_of_the_clean_cell_A": 1.76, "guest_to_neighbours_A": {"Cu": [1.82, 1.82, 1.82, 1.82, 1.82, 1.82]}, "guest_Voronoi_volume_A3": 6.0, "largest_move_of_the_host_A": 0.07, "guest_Bader_charge_e": -0.27, "guest_Hirshfeld_moment_muB": 0.0, "segregation_energy_eV": 0.04}}, {"form": "interstitial, 4.1 Å from the plane", "such_places_per_nm2": 18.22, "r²SCAN+rVV10": {"nearest_site_of_the_clean_cell_A": 1.53, "guest_to_neighbours_A": {"Cu": [1.63, 1.63, 1.63, 1.64]}, "guest_Voronoi_volume_A3": 6.9, "largest_move_of_the_host_A": 0.11, "guest_Bader_charge_e": -0.29, "guest_Hirshfeld_moment_muB": 0.0, "segregation_energy_eV": 0.27}}, {"form": "off its site, 0.8 Å from the plane, with one Cu site (the roomiest) left empty 1.7 Å away", "such_places_per_nm2": 18.22, "r²SCAN+rVV10": {"site_without_the_guest": {"neighbours": "9 Cu at a mean 2.51 Å, 1 N at a mean 3.13 Å and 6 B at a mean 3.85 Å", "Voronoi_volume_A3": 13.8}, "guest_off_that_site_A": 1.67, "guest_to_neighbours_A": {"Cu": [1.62, 1.62]}, "guest_Voronoi_volume_A3": 13.2, "largest_move_of_the_host_A": 0.07, "guest_Bader_charge_e": -0.29, "guest_Hirshfeld_moment_muB": 0.0, "segregation_energy_eV": 0.4}}], "lowest_form": {"segregation_energy_eV": {"r²SCAN+rVV10": -0.63, "rev-vdW-DF2": -0.57, "RPBE+D4": -0.51}, "agreement": "The methods agree on the sign. In r²SCAN+rVV10, rev-vdW-DF2 and RPBE+D4 the interface binds the guest. They span 0.12 eV, or 19% of the largest."}, "cohesion": {"method": "The cell is parted between its two materials by 13 Å of vacuum, with a dipole correction, and relaxed. The change in the work of separation is the guest's energy on the faces less that in its lowest form at the interface (Rice and Wang's measure), so a positive one strengthens it and a negative one embrittles it. This is ideal brittle parting, with no plasticity, and it matters only as far as the guest gathers there. r²SCAN+rVV10 relaxed 6 of the potential's forms on the faces. The two materials stay joined at the cell's second interface.", "lab_check": "This sort missed its lab check, of the sign of a guest's effect on adhesion. With the guest in the lowest form that counted on either face, r²SCAN (in some cases r²SCAN+rVV10) had the right sign in 12 of 13 cases where it lowers a measured adhesion, and in 6 of 11 where it raises one (3 of 11 before we found values on oxides' faces unsound, and stopped counting them). With the guest kept on the wire's face those were 9 of 13 and 9 of 11. Most of the measurements are loose, and a bare face can be far more reactive than a real one.", "doubts": ["Some of these results are doubtful; see the notes after them."], "with_the_guest_on_the_face_of_the_wire": {"form": "added, 1.0 Å beyond the outermost plane of the face of Cu", "r²SCAN+rVV10": {"guest_to_neighbours_A": {"Cu": [1.73, 1.73, 1.73]}, "largest_move_of_the_host_A": 0.07, "guest_Bader_charge_e": -0.3, "guest_Hirshfeld_moment_muB": 0.0, "change_in_work_function_eV": -0.01, "segregation_energy_eV": -0.77}, "rev-vdW-DF2": {"guest_Hirshfeld_moment_muB": 0.0}, "RPBE+D4": {"guest_Hirshfeld_moment_muB": 0.0}, "change_in_work_of_separation_eV_per_guest": {"r²SCAN+rVV10": -0.13, "rev-vdW-DF2": -0.09, "RPBE+D4": -0.2}, "at_this_coverage": {"r²SCAN+rVV10": {"J_m2": -0.03, "percent_of_the_clean_work": -6.0}}, "agreement": "The methods agree on the sign. In r²SCAN+rVV10, rev-vdW-DF2 and RPBE+D4 it lowers the work of separation of the interface. They span 0.11 eV, or 55% of the largest."}, "with_the_guest_on_the_face_of_the_other_material": {"form": "added, 1.6 Å beyond the outermost plane of the face of BN", "r²SCAN+rVV10": {"guest_to_neighbours_A": {"B": [1.29]}, "largest_move_of_the_host_A": 0.32, "guest_Bader_charge_e": -0.4, "guest_Hirshfeld_moment_muB": 0.19, "change_in_work_function_eV": 1.33, "segregation_energy_eV": 1.83}, "rev-vdW-DF2": {"guest_Hirshfeld_moment_muB": 0.17}, "RPBE+D4": {"guest_Hirshfeld_moment_muB": 0.17}, "change_in_work_of_separation_eV_per_guest": {"r²SCAN+rVV10": 2.47, "rev-vdW-DF2": 2.18, "RPBE+D4": 2.1}, "at_this_coverage": {"r²SCAN+rVV10": {"J_m2": 0.6, "percent_of_the_clean_work": 113.4}}, "agreement": "The methods agree on the sign. In r²SCAN+rVV10, rev-vdW-DF2 and RPBE+D4 it raises the work of this parting, which isn't the easiest. They span 0.37 eV, or 15% of the largest."}, "notes_on_the_results": {"doubts": ["In r²SCAN+rVV10, on the faces, the final single point has forces of up to 0.54 eV/Å, so the form may lie somewhat lower."]}}, "structure": {"about": "The lowest form at the interface, relaxed in r²SCAN+rVV10, in Å, from the guest outwards. The interface is normal to z.", "cell": [[7.552, 4.36, 0.0], [-7.552, 4.36, 0.0], [-1.259, 0.727, 21.776]], "atoms": "H 0.00 0.00 0.00; Cu -1.27 0.73 -0.85; Cu 0.00 -1.46 -0.85; Cu 1.27 0.73 -0.85; B 0.00 1.45 2.33; B -1.26 -0.73 2.33; B 1.26 -0.73 2.33; N -1.26 0.72 2.35; N 1.26 0.72 2.35; N 0.00 -1.46 2.35; Cu -2.53 -1.46 -0.87; Cu 0.00 2.92 -0.87; Cu 2.53 -1.46 -0.87; Cu -1.26 -0.73 -2.92; Cu 0.00 1.46 -2.92; Cu 1.26 -0.73 -2.92; B -2.51 1.45 2.30; N 0.00 2.90 2.30; B 2.52 1.45 2.30; N -2.51 -1.46 2.30; N 2.52 -1.46 2.30; B 0.00 -2.91 2.30; Cu -1.26 -3.63 -0.85; Cu 2.51 2.91 -0.85; Cu -3.78 0.72 -0.86; Cu 1.26 -3.63 -0.86; Cu 3.78 0.72 -0.86; Cu -2.51 1.45 -2.88; Cu 0.00 -2.90 -2.88; Cu 2.51 1.45 -2.88; B -1.26 3.63 2.29; B 1.26 3.63 2.29; N -2.51 2.90 2.29; B -3.77 -0.73 2.29; N -3.77 0.72 2.29; N 2.52 2.90 2.29; B 3.78 -0.73 2.29; N 3.78 0.72 2.29; Cu -3.77 -0.72 -2.89; Cu -2.51 -2.91 -2.89; Cu 1.26 3.63 -2.89; Cu 2.51 -2.91 -2.89; Cu 3.77 -0.72 -2.89; Cu 0.01 0.00 -4.96; Cu 5.04 -1.45 -0.86; Cu -2.51 0.00 -4.95; Cu -1.26 2.18 -4.95; Cu -1.25 -2.19 -4.95; Cu 1.27 2.18 -4.95; Cu 1.27 -2.19 -4.95; Cu 2.53 0.00 -4.95; N -1.24 -0.73 5.53; B -5.03 1.45 2.29; N 0.02 1.45 5.53; B -1.24 0.72 5.53; B 5.04 1.45 2.29; N 1.27 -0.73 5.53; B 0.02 -1.46 5.53; B 1.27 0.72 5.53; N -2.50 1.45 5.53; B -2.50 -1.46 5.53; B 0.02 2.90 5.53; N 0.02 -2.91 5.53; N 2.53 1.45 5.53; B 2.53 -1.46 5.53; Cu -3.77 -2.18 -4.93; Cu 0.01 -4.36 -4.93; Cu 3.78 -2.18 -4.93; N -3.76 -0.73 5.53; N -1.24 3.63 5.53; B -3.76 0.72 5.53; B -2.50 2.90 5.53; N -2.50 -2.91 5.53; N -6.29 0.72 2.29; N 6.30 0.72 2.29; B -1.24 -3.64 5.53; N 3.79 -0.73 5.53; B 3.79 0.72 5.53; Cu 6.29 -0.73 -2.89; Cu -5.03 0.00 -4.93; Cu 5.04 0.00 -4.93; Cu -1.25 0.72 -7.00; Cu 0.01 -1.46 -7.00; Cu 1.27 0.72 -7.00; Cu -2.51 -1.46 -6.99; Cu 0.01 2.91 -6.99; Cu 2.53 -1.46 -7.00; N -5.02 1.45 5.53; B -5.02 -1.46 5.53; Cu -3.77 0.73 -6.99; Cu 1.27 -3.64 -6.99; Cu 3.79 0.73 -6.99; N -6.28 -0.73 5.53; B -6.28 0.72 5.53; Cu -5.02 -1.45 -6.99; Cu 5.04 -1.46 -6.99; Cu -1.24 -0.73 8.65; Cu 0.02 1.45 8.65; Cu 1.27 -0.73 8.65; Cu -2.50 1.45 8.65; Cu 0.02 -2.91 8.65; Cu 2.53 1.45 8.65; Cu -1.25 -0.73 -9.05; Cu 0.01 1.45 -9.05; Cu 1.27 -0.73 -9.05; Cu 6.30 0.72 -6.99; Cu -3.76 -0.73 8.65; Cu -1.24 3.63 8.65; Cu -2.50 -2.91 8.65; Cu 3.79 -0.73 8.65; Cu -2.51 1.45 -9.05; Cu 0.01 -2.91 -9.05; Cu 2.53 1.45 -9.05; Cu -3.77 -0.73 -9.05; Cu -2.51 -2.91 -9.05; Cu 2.52 -2.91 -9.05; Cu 3.78 -0.73 -9.05; Cu -5.02 1.45 8.65; Cu -6.28 -0.73 8.65; Cu -1.25 0.72 10.68; Cu 0.01 -1.46 10.68; Cu 1.27 0.72 10.68; Cu -6.28 -0.73 -9.05; Cu 6.30 -0.73 -9.05; Cu -2.50 -1.46 10.68; Cu 0.01 2.90 10.68; Cu 2.53 -1.46 10.68; Cu -3.76 0.72 10.68; Cu -2.50 2.90 10.68; Cu -1.24 -3.64 10.68; Cu 3.79 0.72 10.68; Cu -5.02 -1.46 10.68; Cu -6.28 0.72 10.68"}, "run_times": ["r²SCAN+rVV10 stresses of the perfect crystal, for its lattice, in the DFT code (1 atoms): 5 s on 16 vCPUs (AMD EPYC).", "relaxations with the learned potential PET-MAD, which propose the guest's sites, 4 runs (108 to 132 atoms): 80 to 255 s each on 16 vCPUs (AMD EPYC, Intel Xeon).", "r²SCAN+rVV10 relaxation, 21 runs (108 to 133 atoms): 99 to 2,848 s each on 8 vCPUs (AMD EPYC, AMD EPYC 9755, Intel Xeon).", "r²SCAN+rVV10 single point, with a search for lower electronic states, in the DFT code, 10 runs (108 to 133 atoms): 477 to 1,613 s each on 16 vCPUs (AMD EPYC, Intel Xeon).", "rev-vdW-DF2 stresses of the perfect crystal, for its lattice, in the DFT code (1 atoms): 6 s on 16 vCPUs (AMD EPYC).", "rev-vdW-DF2 single point, with a search for lower electronic states, in the DFT code, 3 runs (108 to 133 atoms): 297 to 458 s each on 16 vCPUs (AMD EPYC, Intel Xeon).", "RPBE+D4 stresses of the perfect crystal, for its lattice, in the DFT code (1 atoms): 6 s on 16 vCPUs (AMD EPYC).", "RPBE+D4 single point, with a search for lower electronic states, in the DFT code, 3 runs (108 to 133 atoms): 387 to 399 s each on 16 vCPUs (AMD EPYC 9755, Intel Xeon).", "rev-vdW-DF2 single point, with a search for lower electronic states, in the DFT code, 4 runs (132 to 133 atoms): 23 to 56 s each on one H100.", "RPBE+D4 single point, with a search for lower electronic states, in the DFT code, 4 runs (132 to 133 atoms): 21 to 48 s each on one H100.", "r²SCAN+rVV10 single point, with a search for lower electronic states, in the DFT code, 4 runs (132 to 133 atoms): 52 to 143 s each on one H100."]}